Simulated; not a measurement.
{"formula": "Zr2SnC", "space_group": "P6_3/mmc", "property": "the elastic constants, and the bulk, shear and Young's moduli, in a hybrid", "method": {"name": "small strains in a hybrid, starting from the crystal as relaxed in r²SCAN0", "program": "dft", "run_in": "r²SCAN0", "as_run": ["The DFT code strained the relaxed crystal in r²SCAN0. Its stresses are corrected for a coarse k-mesh by runs of r²SCAN. r²SCAN has next to no gap there, so a second coarse mesh checks that correction. With unscreened exchange a metal's shear constants may be further off."], "in_general": "The crystal is strained slightly along each independent direction, in the hybrid that relaxed it and its own magnetic order. Each cell's atoms are relaxed on a coarse k-mesh, and r²SCAN's change of stress on a fine one corrects for that, except in a magnetic or correlated insulator, or where a strain nearly closes r²SCAN's gap. The moduli are Hill's means at 0 K. The DFT code relaxes the crystal and each strained cell's atoms, and gives the stresses. Our own scripts combine them and fit the constants.", "caveats": ["Those differ slightly, which adds to the error of any difference between the runs, and can by itself fail a check."]}, "notes": ["The DFT code strained the relaxed crystal in r²SCAN0. Its stresses are corrected for a coarse k-mesh by runs of r²SCAN. r²SCAN has next to no gap there, so a second coarse mesh checks that correction. With unscreened exchange a metal's shear constants may be further off."], "values": {"bulk_modulus_in_GPa": 141, "shear_modulus_in_GPa": 89, "Young's_modulus_in_GPa": 221}, "structure": {"cell": {"a": 3.351, "c": 14.653}, "sites": [["Zr", "4f", "1/3", "2/3", 0.5853], ["Sn", "2c", "1/3", "2/3", 0.25], ["C", "2a", 0, 0, 0]], "relaxed_in": "r²SCAN0", "starting_structure": "a calculated one from the Materials Project"}, "notes_on_the_results": {"notes": ["Elastic constants in GPa (atoms relaxed under strains of about 2%, x along a and y in the plane of a and b): C₁₁ = 241, C₁₂ = 74.5, C₁₃ = 97.3, C₃₃ = 252, C₄₄ = 107.", "A polycrystal, by Hill's mean: bulk modulus 141 GPa, shear modulus 89.1 GPa, Young's modulus 221 GPa, Poisson's ratio 0.24.", "With 243 k-points on the coarse mesh in place of 128, the bulk and shear moduli are 140 and 96.1 GPa, and single strains' stiffnesses move by up to 19%.", "Held at r²SCAN0's lattice and not its own, and with its atoms relaxed, r²SCAN gives a bulk modulus of 146 GPa and a shear modulus of 89.5 GPa."], "on_the_method": {"caveats": ["With 243 k-points on the coarse mesh in place of 128, the bulk and shear moduli are 140 and 96.1 GPa, and single strains' stiffnesses move by up to 19%."]}}, "run_times": {"this_calculation": ["r²SCAN relaxation in a fixed cell for the elastic constants, 5 runs (8 atoms, 2,000 k-points): from 22 s (3 steps) to 2.3 min (5 steps) on 16 vCPUs (Intel Xeon), summing to 5.9 min.", "r²SCAN0 relaxation in a fixed cell for the elastic constants, 4 runs (8 atoms, 128 k-points): from 3.5 min (4 steps) to 4.0 min (5 steps) on 16 vCPUs, summing to 15 min.", "r²SCAN single point for the elastic constants, 8 runs (8 atoms): from 5 s to 10 s (both of those: 128 k-points) on 4 vCPUs (Intel Xeon), summing to 64 s.", "r²SCAN single point for the elastic constants, 2 runs (8 atoms, 2,000 k-points): 22 to 23 s each on 4 vCPUs (Intel Xeon).", "r²SCAN single point for the elastic constants, 2 runs (8 atoms, 2,000 k-points): 11 to 16 s each on 16 vCPUs (AMD EPYC).", "r²SCAN0 single point for the elastic constants, 4 runs (8 atoms, 243 k-points): 43 s to 3.5 min each on 16 vCPUs, summing to 8.5 min.", "Together these used 8.1 vCPU-hours."]}}